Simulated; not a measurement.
{"formula": "HfAu3", "space_group": "Pmmn", "property": "phonon-limited electrical resistivity", "method": {"name": "Harmonic phonons and their coupling to the electrons by linear response in r²SCAN, without spin–orbit coupling, and then the Boltzmann equation, whose result our own script scales to the converged plasma energy", "program": "dft", "known_error": "In our tests it gave 0.35 to 1.6 times the measured resistivities of 37 compounds, and typically 0.85 times."}, "notes": ["The mesh of phonons stands for a supercell 11 Å wide. The electrons' smearing of 0.4 eV, with which the phonons were calculated, can hide a weak charge-density wave. For the sums over the Fermi surface, the phonons and their coupling were interpolated onto a much denser mesh.", "The resistivity that is given without an axis is the inverse of the conductivity's mean over directions, the mean free path is a mean too, and the plasma energy a root mean square.", "The mean free path isn't scaled to the converged plasma energy, and its convergence with the mesh for the Fermi surface wasn't checked. With an eighth of the points on the mesh for the Fermi surface, the resistivity comes out within 1%, and the wire's differs by under 1%. The full mesh's density of states is within 3% of the converged one. The phonons' own mesh wasn't refined. At q = (0, 0.5, 0), q = (0, 0.5, 0.5), q = (0.5, 0.5, 0) and q = (0.5, 0.5, 0.5) in the reciprocal axes of the cell that is given, where a distortion would double the primitive cell, the phonons are merely interpolated, so an instability there could be missed.", "Spin–orbit coupling is left out, which may matter with Au.", "In our tests on 20 superconductors, λ in r²SCAN was typically 1.5 times the value inferred from experiment."], "structure": {"origin_choice": 2, "cell": {"a": 4.825, "b": 6.06, "c": 4.915}, "sites": [["Hf", "2a", 0.25, 0.25, 0.1605], ["Au", "2b", 0.25, 0.75, 0.1558], ["Au", "4e", 0.25, 0.5021, 0.6633]], "relaxed_in": "r²SCAN", "starting_structure": "a calculated one from the Materials Project"}, "values": {"resistivity_300K_microohm_cm": 21, "resistivity_by_axis_300K_microohm_cm": {"a": 22, "b": 15, "c": 35}, "resistivity_rise_300K_percent_per_K": 0.34, "resistivity_77K_microohm_cm": 4.5, "resistivity_of_8nm_wire_along_best_of_three_axes_300K_microohm_cm": 24, "current_weighted_mean_free_path_300K_nm": 7.2, "drude_lifetime_300K_fs": 10, "electronic_thermal_conductivity_by_wiedemann_franz_300K_W_per_m_K": 35, "plasma_energy_eV": 4.8, "plasma_energy_by_axis_eV": {"a": 4.6, "b": 5.8, "c": 3.7}, "root_mean_square_fermi_speed_1e6_m_per_s": 0.63, "states_of_both_spins_at_fermi_level_per_eV_per_atom": 0.4, "electron_phonon_coupling_lambda": 0.39, "transport_electron_phonon_coupling": 0.41, "phonon_energy_below_which_half_of_the_transport_coupling_lies_meV": 8.9, "phonon_energy_below_which_half_of_the_resistivity_at_77K_lies_meV": 8.5}, "ground_state": {"method": "r²SCAN", "program": "dft", "energy_above_hull_meV_per_atom": 0, "magnetic_order": "none"}, "notes_on_the_results": {"notes": ["In μΩ cm, the resistivity is 1207 times the transport coupling, λ_tr, over the square of the plasma energy in eV, times 0.99 for how fully 300 K excites the phonons, and times 0.98 for the rest: the current favours the states that scatter least, and the bands change within kT of the Fermi level. The rise with temperature and the value at 77 K are by Ziman's formula, which at 77 K lay 10 to 80% above the full Boltzmann equation in our tests.", "The wire is a square one along b, the best of three directions at right angles, whose walls scatter every electron diffusely. Wires in other directions may differ: in our two tests on cubic metals, they gave up to 7% more in NiAl, and about twice as much in ReO₃."]}, "run_times": {"this_property": ["r²SCAN single point, 2 runs (8 atoms): 12 s (72 k-points) and 19 s (588 k-points) on 4 vCPUs (Intel Xeon).", "r²SCAN relaxation (8 atoms, 240 k-points, 2 steps): 16 s on 4 vCPUs (Intel Xeon 6975P-C).", "r²SCAN DFPT electron–phonon coupling with its ground state, Boltzmann resistivity and Eliashberg equations (8 atoms, 216 k-points, 8-point q-mesh, 4,096-point fine k- and q-mesh): 47 min on 60 vCPUs (Intel Xeon).", "Together these used 47 vCPU-hours."]}}